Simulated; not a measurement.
{"reaction": "BCl2(NEtMe) → BCl2(NHMe) + C2H4", "what": "Loss of an alkene from NEtMe in dichloro(ethylmethylamino)borane, in the gas", "ligands": {"NEtMe": "ethylmethylamido", "NHMe": "methylamido"}, "about": "Each species is calculated as one uncharged molecule in vacuum, in its lowest form found, whatever its form in a real solid, liquid or vapour. Molecules are chosen to fill series, and some have never been made.", "series": ["Loss of an alkene from NEtMe in MCl2(NEtMe), in the gas", "Loss of an alkene from X in BCl2X, in the gas", "Loss of an alkene from NEtMe in B(NEtMe)Z2, in the gas"], "method": {"program": "The DFT code, in Gaussian basis sets, with all electrons and scalar relativity (X2C).", "structures": "Shapes, conformers and spins were searched with the learned potential OrbMol-v2. The lowest few of each spin were then relaxed in PBE0-D3(BJ), which also gave the harmonic vibrations. That used x2c-TZVPPall on C and H, and the energies' basis on other atoms.", "energies": "Single points on those structures, each with a search for lower electronic states, in x2c-TZVPPall (quadruple zeta from K on) with added diffuse functions, and with no counterpoise correction. Open shells are unrestricted, and so is a singlet where that lowers it. Each species has the spin that is lowest in ωB97M-V, which is the main method. ωB97M(2) is a double hybrid.", "CCSD(T)": "On restricted Hartree–Fock orbitals, in x2c-TZVPPall, plus MP2's change on going to x2c-QZVPPall with added diffuse functions. Hf to Hg instead have cc-pwCVTZ-PP and cc-pwCVQZ-PP, with core potentials. The valence is correlated, with any shells just under it, and the rest is frozen. It isn't extrapolated to a complete basis.", "thermal_terms": "An ideal gas at 1 bar, of rigid rotors with PBE0-D3(BJ)'s unscaled harmonic vibrations. The entropy of modes under about 100 cm⁻¹ is damped by Grimme's formula. Only one conformer counts, so entropies and free energies of floppy molecules are rough. All the methods share these terms, and the spin–orbit shift.", "charges_and_bond_orders": "Intrinsic charges and spin populations come from the DFT code's own form of intrinsic atomic orbitals, and bond orders are Wiberg–Mayer indices in similar orbitals.", "spin_orbit_coupling": "Only degenerate radicals' first-order lowering is counted, from their PBE0 orbitals, or for a free atom from the DFT code's built-in PBE atom."}, "check_against_measurements": "This kind of step is unchecked, as the check had no such case. On 16 measured enthalpies of reductive elimination (of H2, CH4, SiH4 or a halogen, mostly from groups 13 and 14), ωB97M-V is off by a mean of 11 kJ/mol (3.7%), and passes the marks that were set beforehand.", "check_of_the_search": "Of 139 random reactions that were searched again, with 2.5 times the effort and other random starts, 0 of 263 species and 2 of 32 saddles came out over 4 kJ/mol lower. The largest fall in a barrier was 41 kJ/mol (13%). The reaction enthalpies moved by a mean of 0.1 kJ/mol (0.04%). That leaves out 1 whose repeat hadn't ended.", "products_less_reactants": {"enthalpy_at_298_K_kJ_per_mol": {"ωB97M-V": 78.8, "PBE0-D3(BJ)": 91.3, "r²SCAN-D4": 82.5, "ωB97M(2)": 82.3, "CCSD(T)": 77.8}, "agreement": "The 5 values agree on its sign. They span 14 kJ/mol, or 17% of ωB97M-V's.", "its_parts_kJ_per_mol": {"ωB97M-V electronic energy": 89.4, "spin–orbit shift": 0.0, "PBE0-D3(BJ) zero-point energy": -14.1, "heating to 298 K": 3.5}, "PBE0-D3(BJ)_entropy_at_298_K_J_per_mol_K": 162, "ωB97M-V_Gibbs_energy_at_1_bar_kJ_per_mol": {"298 K": 30, "500 K": -4, "700 K": -38}, "D3(BJ)_dispersion's_part_of_PBE0's_value_kJ_per_mol": 12.1}, "barrier": {"path": "One step, in the reactant's spin, in which a hydrogen moves from the alkyl group's second carbon to the ligand's donor atom, whose bond to that group breaks. No other mechanism was searched, and one may be faster.", "search": "It's the lowest found in 24 tries with the learned potential OrbMol-v2, refined in PBE0-D3(BJ). Only the potential's own saddle, which lies close by, was followed downhill to both sides.", "check_against_measurements": "This kind of step is unchecked, as the check had no such case. A check on 9 measured activation energies (of β-hydride elimination from alkyls of B, Al and Ga, and of the decay of SiH4, Si2H6 and GeH4) missed its marks, as only 5 gave a saddle in PBE0. With ωB97M-V added for such saddles, 9 of the same cases give one, and ωB97M-V is off by a mean of 10 kJ/mol (6.3%), and most on Si2H6, whose saddle lies under its products. Its changes between like molecules are 83% off, and too few are clear for a verdict.", "from_the_separate_reactants_to_the_saddle_without_tunnelling": {"enthalpy_at_298_K_kJ_per_mol": {"ωB97M-V": 343.8, "PBE0-D3(BJ)": 336.0, "r²SCAN-D4": 318.2, "ωB97M(2)": 348.6, "CCSD(T)": 349.0}, "agreement": "The 5 values agree on its sign. They span 31 kJ/mol, or 9% of ωB97M-V's.", "its_parts_kJ_per_mol": {"ωB97M-V electronic energy": 368.0, "spin–orbit shift": 0.0, "PBE0-D3(BJ) zero-point energy": -25.7, "heating to 298 K": 1.5}, "PBE0-D3(BJ)_entropy_at_298_K_J_per_mol_K": 12, "ωB97M-V_Gibbs_energy_at_1_bar_kJ_per_mol": {"298 K": 340, "500 K": 338, "700 K": 335}, "D3(BJ)_dispersion's_part_of_PBE0's_value_kJ_per_mol": -0.2}, "saddle_in_PBE0-D3(BJ)": {"imaginary_wavenumber_cm⁻¹": 2084, "breaking": [{"bond": "C–H", "length_Å": 1.341, "order": 0.41}, {"bond": "N–C", "length_Å": 2.101, "order": 0.34}], "forming": [{"bond": "N–H", "length_Å": 1.448, "order": 0.26}], "moving_hydrogen's_intrinsic_charge_e": 0.34, "centre's_intrinsic_charge_e": 0.23, "atoms_Å": "B 0.000 0.000 0.000; Cl -1.617 -0.661 -0.307; Cl 0.986 0.364 -1.439; C 2.640 1.793 1.557; C 2.585 0.397 1.501; N 0.502 0.258 1.266; C -0.207 -0.078 2.476; H 2.737 2.281 2.518; H 1.368 1.413 1.374; H 2.957 2.340 0.679; H 2.784 -0.135 0.580; H 2.553 -0.201 2.403; H 0.278 0.396 3.337; H -1.245 0.266 2.451; H -0.228 -1.157 2.652"}}, "rates": {"method": "Transition-state theory for this one path, with no tunnelling or recrossing. It's capped where the step or its reverse would outrun the collisions of hard spheres 5 Å across. It's the forward rate alone, in the high-pressure limit, so a small molecule at a reactor's pressure can be far slower, and a surface far faster. The rates aren't checked against measurements, and an error of 10 kJ/mol changes one 8-fold at 300 °C. The methods share their entropies, whose error can be tenfold too, and isn't in the spread.", "200 °C": {"log10_of_the_rate_per_s": {"ωB97M-V": -24.3, "PBE0-D3(BJ)": -23.5, "r²SCAN-D4": -21.5, "ωB97M(2)": -24.9, "CCSD(T)": -24.9}, "spread_across_methods_in_powers_of_ten": 3.4, "in_ωB97M-V": {"set_by": "the saddle", "ΔH_kJ_per_mol": 345, "log10_of_the_prefactor_of_exp(−ΔH/RT)_per_s": 13.8}}, "300 °C": {"log10_of_the_rate_per_s": {"ωB97M-V": -17.6, "PBE0-D3(BJ)": -16.9, "r²SCAN-D4": -15.3, "ωB97M(2)": -18.0, "CCSD(T)": -18.1}, "spread_across_methods_in_powers_of_ten": 2.8, "in_ωB97M-V": {"set_by": "the saddle", "ΔH_kJ_per_mol": 346, "log10_of_the_prefactor_of_exp(−ΔH/RT)_per_s": 13.9}}, "400 °C": {"log10_of_the_rate_per_s": {"ωB97M-V": -12.9, "PBE0-D3(BJ)": -12.2, "r²SCAN-D4": -10.9, "ωB97M(2)": -13.2, "CCSD(T)": -13.3}, "spread_across_methods_in_powers_of_ten": 2.4, "in_ωB97M-V": {"set_by": "the saddle", "ΔH_kJ_per_mol": 346, "log10_of_the_prefactor_of_exp(−ΔH/RT)_per_s": 14.0}}}, "species": [{"species": "BCl2(NEtMe)", "name": "dichloro(ethylmethylamino)borane", "formula": "C3H8BCl2N", "spin": "singlet", "starts_relaxed": {"by the learned potential": 32, "by DFT, until clearly higher": 1}, "in_PBE0-D3(BJ)": {"bonds_to_the_centre": [{"ligand": "Cl", "count": 2, "distances_Å": {"B–Cl": 1.769}, "bond_order": 1.11, "relaxed_force_constant_N_per_m": 322, "ligand's_intrinsic_charge_e": -0.12}, {"ligand": "NEtMe", "count": 1, "distances_Å": {"B–N": 1.387}, "bond_order": 1.32, "relaxed_force_constant_N_per_m": 669, "ligand's_intrinsic_charge_e": 0.03}], "angles_degrees": {"Cl–B–Cl": [117], "Cl–B–N": [121, 122]}, "centre's_charge_e": {"intrinsic": 0.21, "Bader": 2.11}, "dipole_moment_D": 3.2, "highest_filled_level_eV": -7.49, "orbital_gap_eV": 7.2, "zero_point_energy_kJ_per_mol": 312.5, "entropy_at_298_K_J_per_mol_K": 391, "strongest_harmonic_infrared_bands_[cm⁻¹,km/mol]": [[952, 228], [1165, 69], [1233, 85], [1549, 208], [3053, 57]], "atoms_Å": "B 0.000 0.000 0.000; Cl -1.708 -0.315 -0.334; Cl 1.055 0.223 -1.403; C 2.182 1.809 1.840; C 1.902 0.339 1.583; N 0.498 0.072 1.292; C -0.323 -0.061 2.478; H 3.234 1.955 2.092; H 1.584 2.195 2.667; H 1.958 2.399 0.951; H 2.505 -0.011 0.747; H 2.180 -0.259 2.455; H -0.245 0.833 3.102; H -1.365 -0.201 2.206; H 0.006 -0.919 3.070"}}, {"species": "BCl2(NHMe)", "name": "dichloro(methylamino)borane", "formula": "CH4BCl2N", "spin": "singlet", "starts_relaxed": {"by the learned potential": 24, "by DFT, until clearly higher": 1}, "in_PBE0-D3(BJ)": {"bonds_to_the_centre": [{"ligand": "Cl", "count": 2, "distances_Å": {"B–Cl": 1.762}, "bond_order": 1.11, "relaxed_force_constant_N_per_m": 332, "ligand's_intrinsic_charge_e": -0.12}, {"ligand": "NHMe", "count": 1, "distances_Å": {"B–N": 1.383}, "bond_order": 1.33, "relaxed_force_constant_N_per_m": 687, "ligand's_intrinsic_charge_e": 0.0}], "angles_degrees": {"Cl–B–Cl": [119], "Cl–B–N": [119, 122]}, "centre's_charge_e": {"intrinsic": 0.24, "Bader": 2.13}, "dipole_moment_D": 3.02, "highest_filled_level_eV": -7.96, "orbital_gap_eV": 7.62, "zero_point_energy_kJ_per_mol": 164.2, "entropy_at_298_K_J_per_mol_K": 334, "strongest_harmonic_infrared_bands_[cm⁻¹,km/mol]": [[645, 81], [938, 254], [1158, 84], [1331, 92], [1568, 218]], "atoms_Å": "B 0.000 0.000 0.000; Cl 0.607 -1.648 0.145; Cl -1.576 0.389 0.696; C 2.015 0.888 -1.276; N 0.721 0.991 -0.641; H 2.737 1.561 -0.806; H 1.951 1.136 -2.338; H 2.384 -0.130 -1.183; H 0.300 1.905 -0.680"}}, {"species": "C2H4", "name": "ethylene", "formula": "C2H4", "smiles": "C=C", "spin": "singlet"}], "run_times": ["search over shapes, conformers and spins, with the learned potential OrbMol-v2, 3 runs (6 to 15 atoms): 14 to 77 s each on 4 vCPUs (AMD EPYC).", "PBE0-D3(BJ) relaxations and vibrations, in the DFT code (15 atoms): 90 s on 8 vCPUs (AMD EPYC).", "single points in four functionals, with PBE0's charges and bond orders, in the DFT code, 2 runs (15 atoms): 63 to 86 s each on 8 vCPUs (AMD EPYC).", "PBE0-D3(BJ) relaxations and vibrations, in the DFT code, 2 runs (6 to 9 atoms): 10 to 77 s each on 4 vCPUs (AMD EPYC).", "single points in four functionals, with PBE0's charges and bond orders, in the DFT code, 2 runs (6 to 9 atoms): 17 to 54 s each on 4 vCPUs (AMD EPYC).", "CCSD(T) in a triple-zeta basis, and MP2 in a quadruple-zeta one, in the DFT code, 2 runs (15 atoms): 108 to 123 s each on 16 vCPUs (AMD EPYC).", "CCSD(T) in a triple-zeta basis, and MP2 in a quadruple-zeta one, in the DFT code (9 atoms): 40 s on 8 vCPUs (AMD EPYC).", "CCSD(T) in a triple-zeta basis, and MP2 in a quadruple-zeta one, in the DFT code (6 atoms): 5 s on 4 vCPUs (AMD EPYC).", "search for the saddle point, with the learned potential OrbMol-v2 (15 atoms): 234 s on 4 vCPUs (AMD EPYC).", "PBE0-D3(BJ) saddle search and vibrations, in the DFT code (15 atoms): 65 s on 8 vCPUs (AMD EPYC)."]}